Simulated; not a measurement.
{"material": "amorphous Si₅₆Ge₄₄ oxide", "nominal_atomic_percent": {"Ge": 14.67, "O": 66.67, "Si": 18.67}, "how_its_cells_were_made": "The learned potential PET-MAD-S 1.6 cooled 6 melts of about 102 atoms (starting temperature 4000 to 4400 K) at 87 to 97 K/ps, with its pressure corrected to DFT's, to 45% of their starting temperature, and then to 300 K in a few ps. VASP, in r²SCAN+rVV10 without spin, then relaxed each glass's atoms and volume at 0 K. Springs kept the hot anions from pairing. So fast a quench leaves more disorder than a real glass has, and the composition may really crystallise or unmix.", "cell": "Number 2 of 6. One cell's values scatter about the glass's.", "atoms_in_the_cell": {"Ge": 15, "O": 68, "Si": 19}, "structure": {"method": "A learned potential's quench, last relaxed in r²SCAN+rVV10 by our DFT code.", "cubic_cell_side_angstrom": 11.501, "positions_angstrom": {"Ge": [[3.47, 11.33, 10.92], [8.83, 1.63, 5.46], [5.28, 8.59, 11.0], [6.03, 1.13, 0.77], [1.65, 2.27, 3.88], [9.55, 9.49, 9.51], [2.59, 11.18, 5.18], [6.11, 5.8, 6.76], [9.99, 1.32, 2.48], [0.83, 4.66, 4.02], [4.21, 5.76, 0.44], [6.92, 4.06, 11.39], [10.28, 6.62, 3.71], [0.6, 11.37, 0.77], [11.09, 0.74, 9.18]], "O": [[6.3, 6.3, 5.09], [2.64, 2.3, 7.5], [5.62, 1.29, 2.47], [11.35, 5.83, 4.87], [0.4, 3.83, 7.31], [9.42, 4.5, 8.05], [10.1, 5.34, 2.51], [5.98, 1.6, 7.07], [0.18, 3.11, 3.35], [2.78, 4.93, 7.04], [1.34, 0.88, 4.87], [6.47, 8.63, 6.74], [3.93, 6.43, 2.02], [1.83, 9.62, 5.01], [9.98, 2.68, 6.2], [2.07, 3.73, 4.85], [8.78, 6.93, 4.52], [2.61, 6.57, 9.06], [2.58, 5.38, 11.44], [9.21, 6.34, 9.92], [2.68, 7.34, 4.05], [10.37, 2.29, 8.88], [7.76, 4.7, 3.44], [8.51, 8.84, 8.3], [10.74, 7.3, 0.49], [6.86, 11.15, 0.45], [8.15, 4.83, 0.84], [0.79, 0.49, 7.95], [7.41, 2.56, 5.07], [2.41, 7.54, 6.64], [6.98, 7.01, 2.59], [6.08, 10.93, 5.66], [2.91, 0.42, 9.41], [0.18, 0.92, 2.13], [8.83, 9.67, 11.09], [4.83, 2.35, 4.77], [5.28, 4.39, 0.43], [0.3, 5.87, 10.1], [6.32, 8.6, 9.61], [9.9, 11.05, 8.88], [2.32, 11.23, 0.72], [3.99, 9.69, 10.64], [11.43, 9.78, 1.01], [4.25, 8.96, 5.46], [6.62, 10.77, 8.24], [5.78, 4.1, 6.6], [8.33, 0.42, 6.6], [7.07, 2.35, 0.13], [3.11, 11.33, 6.84], [5.68, 8.81, 1.19], [4.75, 6.59, 7.46], [10.95, 8.04, 2.99], [0.1, 0.7, 10.83], [6.29, 9.06, 3.91], [7.3, 4.47, 9.75], [9.56, 0.84, 4.09], [7.47, 6.16, 7.79], [3.05, 2.07, 2.83], [9.28, 0.21, 1.32], [10.88, 8.36, 9.62], [4.89, 6.9, 10.84], [1.49, 5.49, 2.64], [9.21, 2.83, 2.14], [1.67, 7.87, 1.59], [8.07, 9.43, 2.05], [3.9, 11.45, 4.05], [1.99, 4.0, 9.34], [4.58, 1.08, 11.34]], "Si": [[5.8, 9.36, 5.42], [6.75, 0.19, 6.92], [2.39, 0.77, 7.94], [0.08, 8.25, 1.5], [3.14, 6.42, 7.54], [1.86, 5.47, 10.01], [6.93, 9.17, 8.22], [8.37, 5.38, 8.91], [5.98, 2.69, 5.86], [8.31, 10.51, 0.86], [8.82, 4.38, 2.24], [6.73, 8.6, 2.42], [2.78, 8.34, 5.29], [10.65, 6.94, 10.41], [1.95, 3.74, 7.74], [4.39, 1.42, 3.51], [10.41, 3.31, 7.62], [2.44, 6.8, 2.55], [7.42, 6.21, 3.94]]}}, "density": {"method": "The volume that VASP's r²SCAN+rVV10 gave after the learned potential's quench.", "known_error": "It was 4% from the measured density (root mean square) in 45 oxide glasses and dense films.", "g_per_cm3": 2.96}, "thermal_conductivity": {"method": "Calculated by the harmonic theory of Allen and Feldman, in r²SCAN+rVV10 without spin, by our plane-wave PAW DFT code. That relaxed the cell's atoms again at its volume, to 0.003 eV/Å, and found its force constants by perturbation theory, at 500 eV and Γ. They were interpolated to 4×4×4 wavevectors, with the long-ranged forces of the Born charges. A mode's diffusivity sums its couplings to the others by the heat flux, and we gave that sum's delta function a Gaussian's standard deviation of 1.3 meV, which is four spacings of the lower half of the modes. The modes have Bose–Einstein statistics, and the structure is frozen at every temperature. Anharmonicity, the long free paths of sound waves, any electrons' heat and a film's interfaces are left out.", "known_error": "It usually reads low, and it failed its check on films. For about 55 bulk oxide glasses at room temperature, it gave a median 0.8 of the measured value, and 0.65 to 1.1 for eight in ten. About a quarter of those were measured as diffusivities, which we multiplied by our own heat capacities. For 19 oxide and nitride films the median was 0.8 too, but that range was 0.5 to 1.6, and it predicted the changes between one laboratory's films no better than assuming none. In–Zn and In–Ga–Zn oxides read 0.45 to 0.75, and no oxide of Hf or Zr could be checked. Other temperatures are nearly unchecked, and the cold values can be much lower still, as Si₃N₄'s was at 100 K.", "at_300_k_w_per_m_k": 0.742, "along_x_y_and_z_at_300_k_w_per_m_k": [0.706, 0.786, 0.733], "by_temperature_w_per_m_k": {"100 K": 0.446, "150 K": 0.573, "200 K": 0.65, "250 K": 0.703, "300 K": 0.742, "400 K": 0.795, "500 K": 0.829, "600 K": 0.852}}, "dielectric_response": {"method": "Perturbation theory in r²SCAN+rVV10 by our DFT code, on a shifted 2×2×2 mesh, with the ions' part from the harmonic modes at Γ. One soft mode can dominate that part in a cell.", "known_error": "These weren't themselves checked against measurements. In 356 oxide cells both constants were a median 2% above those of a method in VASP, whose static constant erred by about 25% against measured oxides. That one was 1.6 to 1.8 times too high for five of nine films with much La or Zr, and only 0.4 to 0.6 of the four highest measured constants, those of Nb₂O₅, SrTa₂O₆, LaLuO₃ and a bismuth borate.", "electronic_dielectric_constant": 2.39, "static_dielectric_constant": 4.62, "mean_born_charges_e": {"Ge": 3.27, "O": -1.64, "Si": 3.3}}, "run_times": ["r²SCAN+rVV10 relaxation, perturbation theory with a field and Allen–Feldman sums in our DFT code (102 atoms): 811 s on 16 vCPUs (AMD EPYC)."]}